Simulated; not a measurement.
{"formula": "YSbSe3", "space_group": "P2_1/m", "property": "band gap under pressure", "method": {"name": "r²SCAN+rVV10, from cells of slightly less and more volume with the shape and atoms relaxed, at 0 K", "program": "dft", "known_error": "In our tests of r²SCAN on nine mostly stiff crystals without moments, the gap's dE/d ln V was on average 1.0 eV from the measured one and its dE/dP 7 meV per GPa, though a soft crystal's error per GPa can be many times that."}, "notes": ["Its molecules, chains or layers are only weakly bound to one another, so the modulus, and any slope per GPa, is rough.", "The slopes leave out spin–orbit coupling, which can change them.", "The remaining notes are on the crystal's structure and ground state.", "Without spin–orbit coupling, a narrow gap in r²SCAN+rVV10 of a compound of Sb, Te, Hg or Tl can be too wide as well as too narrow."], "structure": {"cell": {"a": 7.237, "b": 4.044, "c": 9.69, "beta": 90.37}, "sites": [["Y", "2e", 0.0745, 0.25, 0.1839], ["Sb", "2e", 0.4128, 0.25, 0.7979], ["Se", "2e", 0.1, 0.25, 0.6569], ["Se", "2e", 0.4211, 0.25, 0.3424], ["Se", "2e", 0.7718, 0.25, 0.9921]], "relaxed_in": "r²SCAN+rVV10", "starting_structure": "a calculated one from the Alexandria database"}, "values": {"gap_slope_with_pressure_meV_per_GPa": -41.5, "gap_slope_with_log_volume_eV": 1.18, "least_direct_gap_slope_with_log_volume_eV": 2.02, "hydrostatic_bulk_modulus_GPa": 28.5}, "ground_state": {"method": "r²SCAN+rVV10", "program": "dft", "energy_above_hull_meV_per_atom": 30, "band_gap_eV": 1.05, "band_gap_with_spin_orbit_eV": 1.0, "magnetic_order": "none"}, "notes_on_the_results": {"notes": ["With 2% less and more volume (steps of 0.02 in ln V), and the shape and atoms relaxed, the pressure changes by +0.63 and −0.51 GPa, which is a bulk modulus of 28.5 GPa. Each 1% of volume changes a by 0.11%, b by 0.16% and c by 0.73%, and the angles too.", "The r²SCAN+rVV10 gap changes by −25 meV when squeezed and by +22 meV when stretched, so dE/d ln V is 1.18 eV and dE/dP is −41.5 meV per GPa.", "The least direct gap changes by −39 meV when squeezed and by +42 meV when stretched, so its dE/d ln V is 2.02 eV and its dE/dP is −71.0 meV per GPa."]}, "run_times": {"this_property": ["r²SCAN+rVV10 relaxation in a fixed cell, 9 runs (10 atoms, 140 k-points): from 19 s to 31 s (both of those: 5 steps) on 16 vCPUs (AMD EPYC), summing to 3.7 min.", "r²SCAN+rVV10 single point with band energies, 3 runs (10 atoms, 36 k-points): from 9 s (bands at 48 k-points) to 12 s (bands at 50 k-points) on 16 vCPUs (AMD EPYC), summing to 32 s.", "Together these used 67 vCPU-minutes."]}}